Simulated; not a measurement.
{"formula": "MgNiSn2", "space_group": "Cmcm", "property": "electric field gradients and quadrupole couplings", "method": {"name": "r²SCAN", "program": "our DFT code", "known_error": "In our tests on 74 crystals, 83 quadrupole couplings of various elements lay typically 10% from the measured ones, and within 25% four times in five, though small ones can be far off."}, "notes": ["The gradients are for atoms at rest. Vzz is the tensor's principal value of largest size. A coupling is the size of eQVzz/h, for the isotope's tabulated quadrupole moment Q (Stone, IAEA, INDC(NDS)-0833, 2021).", "Spin–orbit coupling is left out, which can move the gradients at and beside Sn. In our tests it moved some heavy elements' by next to nothing, and Bi's in Bi₂Se₃ by over half.", "The gradient at Ni is less sure than the known error says. In our repeats of gradients over 0.3 × 10²¹ V/m² that passed our other checks, our DFT code's and VASP's sizes differed by over a quarter at 17 of 48 sites of Ni and 12 of 44 of Ir, against 4% of all others.", "The remaining notes are on the crystal's structure and ground state.", "r²SCAN puts grey tin, the reference for Sn, about 0.1 eV per atom too far below white tin, the metal (against the real difference in Mehl et al., arXiv:2010.07168). So a metal's formation energy can be about 0.1 eV too high for each Sn atom, as our fit to measured intermetallics also finds, with a wide scatter. That changes its energy above the hull only where elemental Sn is a competing phase."], "caution": "Some of these results are doubtful; see the notes after them.", "structure": {"cell": {"a": 4.023, "b": 10.053, "c": 7.803}, "sites": [["Mg", "4c", 0, 0.063, 0.25], ["Ni", "4c", 0, 0.7837, 0.25], ["Sn", "8f", 0, 0.3563, 0.0468]], "relaxed_in": "r²SCAN", "starting_structure": "a guess, made by putting other elements into a known structure and scaling its cell"}, "values": {"sites": {"Mg": {"Vzz_1e21_V_per_m2": -1.38, "asymmetry": 0.85, "Vzz_axis": "along b (towards a neighbouring Ni)", "isotope": "25Mg", "quadrupole_coupling_size_MHz": 6.65, "highest_NQR_line_MHz": 1.8}, "Ni": {"Vzz_1e21_V_per_m2": -0.66, "asymmetry": 0.15, "isotope": "61Ni", "quadrupole_coupling_size_MHz": 2.59, "highest_NQR_line_MHz": 1.3}, "Sn": {"Vzz_1e21_V_per_m2": 10.0, "asymmetry": 0.1}}}, "ground_state": {"method": "r²SCAN", "program": "our DFT code", "energy_above_hull_meV_per_atom": 90, "magnetic_order": "none"}, "notes_on_the_results": {"notes": ["At Ni and Sn, a coarser mesh of k-points may change the gradient by up to a quarter, or by 0.04 × 10²¹ V/m² where it is small.", "Where the asymmetry is near 1, Vzz's sign and axis say little.", "The remaining notes are on the crystal's structure and ground state.", "Learned potentials relaxed some other structures of this formula and put them higher, and DFT didn't calculate them, so one may still be lower."]}, "run_times": {"this_property": ["Our DFT code, r²SCAN single point with electric field gradients, 2 runs (8 atoms): 14 s (1,176 k-points) and 17 s (2,520 k-points) on 16 vCPUs (AMD EPYC)."]}}